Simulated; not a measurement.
{"formula": "BaAgScSe3", "space_group": "P2_1/m", "property": "point defect", "of": {"defect": "Se vacancy", "site": ["Se", "2e", 0.7278, 0.25, 0.9533]}, "method": {"name": "HSE06 supercell at one k-point, with the atoms held where r²SCAN+rVV10 left them after a search in PBEsol, and corrected for its size", "program": "VASP 6.6.1, with our DFT code for the band gap and the permittivities, and pydefect 0.10.1 for the correction", "known_error": "Seven anion vacancies' levels were 0.5 eV from measured ones on average."}, "notes": ["The remaining notes are on the crystal's structure and ground state.", "r²SCAN+rVV10 puts Cu's and Ag's filled d levels too high, so such a compound's gap is typically 0.6 to 1.1 eV too narrow, and can close."], "caution": "Some of these results are doubtful; see the notes after them.", "structure": {"cell": {"a": 8.223, "b": 4.133, "c": 9.457, "beta": 107.6}, "sites": [["Ag", "2e", 0.0871, 0.25, 0.0933], ["Ba", "2e", 0.2249, 0.25, 0.7607], ["Sc", "2e", 0.6813, 0.25, 0.6533], ["Se", "2e", 0.1038, 0.25, 0.3732], ["Se", "2e", 0.544, 0.25, 0.3568], ["Se", "2e", 0.7278, 0.25, 0.9533]], "relaxed_in": "r²SCAN+rVV10", "starting_structure": "a calculated one from the Alexandria database"}, "values": {"host_band_gap_eV": 1.41, "stable_charges": [2, 0], "further_charges_may_be_stable": true, "transition_levels": [{"charges": "+2/0", "above_valence_band_eV": 0.4, "below_conduction_band_eV": 1.02}]}, "ground_state": {"method": "r²SCAN+rVV10", "program": "our DFT code", "energy_above_hull_meV_per_atom": 0, "magnetic_order": "none"}, "notes_on_the_results": {"notes": ["Charges from +2 to 0 were calculated, in a supercell of 48 atoms whose images lie 10.5 Å apart. There, at one mean-value k-point, away from Γ, VASP relaxed eight defect structures with PBEsol, and then, with r²SCAN+rVV10, the best at each charge that the defect held. A relaxation stops, often at its first step in the second functional, once it is predicted to gain under 4 meV more in the first or 8 meV in the second, and that gain is counted. One that runs out of steps may have up to 50 meV left. The size correction (after Kumagai and Oba) uses a static permittivity of 13.0 to 18.9 by axis. Of three sites it is on the one that is lowest at a charge of +2, by 0.08 and 0.36 eV in PBEsol. Its other charges were started only there, and on another site its levels may differ.", "VASP then ran HSE06 on three of the defect's structures and on the perfect cell, with the atoms held. Those are the states that were stable in r²SCAN or might become so, and the hybrid hasn't tested any other charge. The valence-band top is the perfect cell's highest level, moved by r²SCAN's step from its k-point to the true top, and the gap of 1.4 eV is HSE06's by our DFT code.", "As the Fermi level rises through the gap, the defect's charge goes from +2 to 0. (+2/0) lies 0.40 eV above the valence-band top and 1.02 eV below the conduction-band bottom. It takes more than one electron at once, but there the charge +1 lies 0.10 eV higher, so near that a negative U isn't shown. No negative state was found to be stable in the gap.", "Counting from the valence-band top, the study from r²SCAN+rVV10's energies, in the same gap, has (+2/0) at 0.26 eV.", "At a charge of +2, its 3 nearest Ag (at first 2.68 to 2.85 Å away) move about 0.2 Å outwards, and its nearest Sc (at first 2.75 Å away) moves about 0.35 Å outwards. At a charge of 0, its 3 nearest Ag (at first 2.68 to 2.85 Å away) move by up to 0.8 Å inwards, and its nearest Sc (at first 2.75 Å away) moves about 0.3 Å outwards.", "No run was made at a negative charge, since the search stops where PBEsol shows no level of the defect's own for more electrons, so such a state isn't ruled out.", "Another form of this crystal is 4 meV per atom lower, so this one may be unstable to a distortion that this supercell can't hold."]}, "run_times": {"this_property": ["Our DFT code, r²SCAN single point, 2 runs (12 atoms): 12 s (36 k-points) and 22 s (120 k-points) on 4 vCPUs (AMD EPYC).", "Our DFT code, r²SCAN single point with band energies (12 atoms, 80 k-points, bands at 141 k-points): 20 s on 16 vCPUs (AMD EPYC).", "Our DFT code, r²SCAN single point with band energies (12 atoms, 80 k-points, bands at 21 k-points): 25 s on 4 vCPUs (AMD EPYC).", "Our DFT code, HSE06 single point with band energies (12 atoms, 48 k-points, bands at 1 k-point): 3.1 min on 16 vCPUs (AMD EPYC).", "Our DFT code, r²SCAN single point with band energies (12 atoms, 70 k-points, bands at 4 k-points): 17 s on 4 vCPUs (AMD EPYC).", "Our DFT code, r²SCAN DFPT Γ-point phonons, permittivity and Born charges with their ground state (12 atoms, 80 k-points, further k-points of its own for the field's response): 2.4 min on 16 vCPUs (AMD EPYC).", "pydefect, finite-size charge corrections, 10 runs: 2 to 3 s each on 4 vCPUs (AMD EPYC), summing to 21 s.", "Its runs, timed or not, include those on the perfect crystal, and the semilocal search for the defect's structures."]}}